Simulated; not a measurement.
{"formula": "MgVCo2", "space_group": "P4/mmm", "property": "relaxed structure and formation energy", "method": {"name": "r²SCAN", "program": "dft", "known_error": "On magnetic metals in our tests, it missed measured formation enthalpies by 0.08 eV per atom and volumes by 2% on average. Its competing phases and elements may have used any of our builds. Put on one zero, their energies agreed within 0.13 meV per atom in nine of ten, but about one magnetic run in fifty ended in another state."}, "notes": ["A learned potential took the relaxation's first steps, and DFT finished it. No distortion of lower symmetry was looked for, except any that an order of spins or orbitals brings, so the crystal may be unstable against one.", "The hull is built from a list of measured and predicted phases of these elements, in the same method. Most of those were relaxed by a learned potential and then loosely by DFT, which in a few left the potential's cell as it was.", "In our tests the cohesive energies of 22 transition metals missed by 0.4 eV per atom on average, and a compound carries its elements' errors in proportion.", "The states at the Fermi level are averaged over about 0.1 eV.", "The formation energy is relative to hcp Mg, bcc V and ferromagnetic fcc Co (lower in r²SCAN than its usual form).", "r²SCAN puts the magnetic metals Cr, Fe and Co too low in energy beside many of their compounds, so one that has been made can seem unstable, most of all where that element is among its competing phases. In our tests, the formation energies of CoSb, Co₂P, Zr₂Co, HfCo₂, FeGe, FeSi and Cr₃Si lay about 0.1 to 0.2 eV per atom above measured ones, but those of Pt's alloys with Cr or Fe (CrPt₃, FePt, FePt₃ and Fe₃Pt) lay about as far below.", "r²SCAN can give a metal moments that are too large, or that the real one lacks, and can choose the wrong order."], "structure": {"cell": {"a": 2.897, "c": 6.204}, "sites": [["Mg", "1a", 0, 0, 0], ["V", "1b", 0, 0, 0.5], ["Co", "2h", 0.5, 0.5, 0.2896]], "relaxed_in": "r²SCAN", "before_relaxation": {"source": "a calculated one from the Alexandria database", "space_group": "P4/mmm", "cell": {"a": 2.895, "c": 6.214}, "sites": [["Mg", "1a", 0, 0, 0], ["V", "1b", 0, 0, 0.5], ["Co", "2h", 0.5, 0.5, 0.2883]]}}, "values": {"formation_energy_eV_per_atom": -0.044, "energy_above_hull_meV_per_atom": 34, "cohesive_energy_eV_per_atom": 4.0, "band_gap_eV": 0.0, "states_at_fermi_level_per_eV_per_atom": 0.39, "unenhanced_sommerfeld_coefficient_mJ_per_K2_per_mol_of_atoms": 0.91, "density_g_per_cm3": 6.16, "volume_Å3_per_atom": 13.02, "magnetic_order": "antiferromagnetic", "kind_of_order_is_decided_in_this_method": true, "net_moment_μB_per_formula_unit": 0.0, "dimensions_of_bonding": 3, "is_polar": false, "nearest_neighbours_Å": {"V–Co": 2.43, "Mg–Co": 2.72}, "neighbours": {"Mg": "8 Co at 2.72 Å and 4 Mg at 2.90 Å", "V": "8 Co at 2.43 Å and 4 V at 2.90 Å", "Co": "4 V at 2.43 Å, 5 Co (1 at 2.61 and 4 at 2.90 Å) and 4 Mg at 2.72 Å"}, "shortest_distances_of_other_pairs_Å": {"Mg–V": 3.1}, "lowest_mixture_of_other_formulas": [{"formula": "VCo", "space_group": "Pm-3m", "share_of_atoms": 0.5, "formation_energy_eV_per_atom": -0.155, "structure_is_from": "the Materials Project"}, {"formula": "Co", "share_of_atoms": 0.25}, {"formula": "Mg", "share_of_atoms": 0.25}], "energy_above_that_mixture_meV_per_atom": 34}, "notes_on_the_results": {"notes": ["Another structure of this formula, one built by analogy with a form of VCo₂Zn, in space group Fm-3m, lies 72 meV per atom above the crystal."]}, "run_times": {"relaxation_and_ground_state": ["The learned potential PET-OMat, first guess at the structure, which DFT may not use (4 atoms): 6 s on 4 vCPUs (Intel Xeon).", "r²SCAN single point (4 atoms, 192 k-points, spin-polarised): 10 s on 4 vCPUs (AMD EPYC).", "r²SCAN relaxation (4 atoms, 726 k-points, spin-polarised, 6 steps): 11 s on 4 vCPUs (AMD EPYC).", "r²SCAN relaxation, 6 runs (spin-polarised): from 11 s (8 atoms, 384 k-points, 6 steps) to 22 s (8 atoms, 2,048 k-points, 4 steps) on 16 vCPUs (AMD EPYC), summing to 1.7 min.", "r²SCAN single point, 13 runs (light settings): from 7 s (4 atoms, 800 k-points) to 16 s (4 atoms, 800 k-points, spin-polarised) on 4 vCPUs (AMD EPYC), summing to 2.6 min.", "r²SCAN single point, 5 runs (8 atoms, spin-polarised): from 8 s (400 k-points, light settings) to 29 s (2,048 k-points) on 16 vCPUs (AMD EPYC), summing to 85 s.", "r²SCAN single point with band energies (8 atoms, 2,048 k-points, bands at 213 k-points, spin-polarised): 21 s on 16 vCPUs (AMD EPYC).", "Together these used 68 vCPU-minutes."]}}